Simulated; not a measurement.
{"formula": "MgP4O6Cl10", "space_group": "P-1", "property": "orbital make-up of the electronic states", "method": {"name": "r²SCAN+rVV10, with Löwdin's projections of the states", "program": "our DFT code", "known_error": "In our tests on 61 crystals, our DFT code and VASP agreed within 0.05 eV on a centre and 1 point on a share nine times in ten, but another choice of orbitals often changes a share by 10 to 60% of itself, and typically moves a centre by 0.1 eV, or by 0.3 for an early metal's d and 0.7 for a metal's p."}, "notes": ["Our DFT code projects the states on free atoms' orbitals, made orthogonal by Löwdin's method, and our own script averages over energy, so counts and shares are approximate.", "A shell's centre is the mean energy of the middle 80% of its filled states, over all its element's atoms, and its marks are the means around their 10% and 90% points. Its count includes its share of the bonds, so a formally empty shell has one too.", "What a shell has below the lowest energy that is counted, as in the 2s bands of N, O and F, is left out, so its count can be short.", "Energies are from the valence-band top, and states are counted down to −12 eV. A shell may have gaps between its marks, so its centre is a mean and needn't be a level. Weight in a distant band can pull a mark far out, and the centre too.", "The shares of the highest filled and the lowest empty state are means over any states that are degenerate with them. Those within 0.3 eV can differ, since a flatter band nearby can outweigh that state.", "The remaining notes are on the crystal's structure and ground state.", "The gap in r²SCAN+rVV10 is typically 20 to 30% too narrow, by our tests."], "caution": "Some of these results are doubtful; see the notes after them.", "values": {"filled_shells": {"P 3p": {"electrons_per_atom": 1.3, "centre_eV": -5.15, "lower_mark_eV": -6.1, "upper_mark_eV": -3.2}, "O 2p": {"electrons_per_atom": 5.0, "centre_eV": -2.43, "lower_mark_eV": -5.6, "upper_mark_eV": -0.4}, "Cl 3p": {"electrons_per_atom": 5.2, "centre_eV": -2.48, "lower_mark_eV": -5.8, "upper_mark_eV": -0.7}}, "shares_within_0.3_eV_of_the_valence_band_top_percent": {"O 2p": 60, "Cl 3p": 38, "the rest": 1}, "shares_within_0.3_eV_of_the_conduction_band_bottom_percent": {"Cl 3p": 45, "P 3p": 7, "O 2p": 3, "the rest": 44}, "shares_of_the_highest_filled_state_percent": {"O 2p": 70, "Cl 3p": 28, "the rest": 1}, "shares_of_the_lowest_empty_state_percent": {"Cl 3p": 43, "P 3p": 6, "O 2p": 3, "the rest": 48}}, "structure": {"cell": {"a": 9.792, "b": 10.677, "c": 11.229, "alpha": 110.49, "beta": 94.04, "gamma": 117.8}, "sites": [["Mg", "2i", 0.2421, 0.0161, 0.4456], ["P", "2i", 0.0163, 0.157, 0.4143], ["P", "2i", 0.0943, 0.2921, 0.8238], ["P", "2i", 0.3832, 0.7644, 0.3548], ["P", "2i", 0.4476, 0.1715, 0.2506], ["O", "2i", 0.0206, 0.8387, 0.3016], ["O", "2i", 0.142, 0.9632, 0.586], ["O", "2i", 0.169, 0.1699, 0.4626], ["O", "2i", 0.3072, 0.8549, 0.4085], ["O", "2i", 0.3216, 0.057, 0.2842], ["O", "2i", 0.4571, 0.1913, 0.5729], ["Cl", "2i", 0.0064, 0.87, 0.778], ["Cl", "2i", 0.0463, 0.254, 0.9813], ["Cl", "2i", 0.0453, 0.3711, 0.5106], ["Cl", "2i", 0.1025, 0.4913, 0.8578], ["Cl", "2i", 0.2319, 0.5372, 0.3168], ["Cl", "2i", 0.3174, 0.3408, 0.8357], ["Cl", "2i", 0.3422, 0.8119, 0.7099], ["Cl", "2i", 0.3896, 0.1156, 0.0574], ["Cl", "2i", 0.3889, 0.7478, 0.168], ["Cl", "2i", 0.4949, 0.3891, 0.3408]], "relaxed_in": "r²SCAN+rVV10", "starting_structure": "a measured one from the Crystallography Open Database"}, "ground_state": {"method": "r²SCAN+rVV10", "program": "our DFT code", "energy_above_hull_meV_per_atom": 0, "magnetic_order": "none"}, "notes_on_the_results": {"notes": ["The rest of the states lies in shells that aren't named, such as most elements' outer s, or in no orbital, as between the atoms. At the conduction-band bottom it is so large that the named shells are a poor description. Most metals' empty p shells aren't projected on, so their neighbours' counts and shares take in part of that weight."]}, "run_times": {"this_property": ["Our DFT code, r²SCAN+rVV10 single point with density of states (42 atoms, 3×3×3 k-mesh, 294-point k-mesh for the density of states): 3.5 min on 16 vCPUs (AMD EPYC)."]}}